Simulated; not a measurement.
{"formula": "La8RhCu2", "space_group": "C2/m", "property": "Bader charges", "method": {"name": "r²SCAN, with Bader's analysis of the density", "program": "our DFT code", "known_error": "In our tests on over 100 crystals, our DFT code's and VASP's mean charges of an element differed by 0.01 e in the median, and by about 0.3 e at most, in perchlorates, where our DFT code's match a calculation with all the electrons."}, "notes": ["Sites are numbered by element in the order of the structure's list, and are given only where an element's atoms differ by 0.05 e or more.", "A Bader charge is not an oxidation state: in a salt it's usually smaller, and in an alloy it also counts how the atoms share the space.", "Our own script averages the atoms' charges, and gives any maximum of the density on a bond between two like atoms of a non-metal or metalloid to those atoms.", "Electrons between the atoms, as in an electride, count as an atom's unless the density has a maximum there."], "structure": {"cell": {"a": 18.441, "b": 5.151, "c": 6.946, "beta": 99.5}, "sites": [["La", "4i", 0.0865, 0, 0.4391], ["La", "4i", 0.1633, 0, 0.9631], ["La", "4i", 0.2994, 0, 0.6575], ["La", "4i", 0.4678, 0, 0.2036], ["Rh", "2a", 0, 0, 0], ["Cu", "4i", 0.3082, 0, 0.2531]], "relaxed_in": "r²SCAN", "starting_structure": "a calculated one from the Alexandria database"}, "values": {"mean_charges_e": {"La": 0.69, "Rh": -2.16, "Cu": -1.69}, "charges_of_unlike_sites_e": {"La1": 0.36, "La2": 0.94, "La3": 0.65, "La4": 0.81}, "mean_basin_volumes_Å3": {"La": 29.3, "Rh": 33.5, "Cu": 28.8}}, "ground_state": {"method": "r²SCAN", "program": "our DFT code", "energy_above_hull_meV_per_atom": 41, "magnetic_order": "none"}, "run_times": {"this_property": ["Our DFT code, r²SCAN single point with Bader charges (11 atoms, 288 k-points): 26 s on 16 vCPUs (AMD EPYC)."]}}